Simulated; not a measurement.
{"film": "Mo3Si", "face": "Mo₃Si(110)", "precursor": "MoI4", "co_reactants": ["SiHCl3", "H2"], "about": "A calculated cycle of thermal atomic layer deposition (ALD), in growth on one face of the film itself, so it says nothing of nucleation on another material. Its values are calculated, and use a measurement only where they say so. The precursor and the process may never have been tried, and volatility wasn't calculated. * marks an adsorbed species, (g) a gas and (s) a solid. Formulas show which atoms are joined, and no multiple bonds.", "caveat": "In rev-vdW-DF2's tests of this slab with Cl, CO and an adatom, a finer k-mesh than the energies' moved an energy of adsorption by up to 0.008 eV (0.5%), a wider cell (where the site was the same) by 0.005 eV (0.3%), and more held layers by 0.05 eV (3.1%), where the percentages are of those energies' mean size.", "series": ["Thermal ALD on Mo₃Si(110) with SiHCl3 and then H2, in which the metal's precursor changes", "Thermal ALD on Mo₃Si(110) from MoI4, in which the co-reactant changes", "Thermal ALD from MoI4 and SiHCl3 and then H2, in which the film or its face changes"], "conditions": "MoI4 at 10 Pa for 2 s, then SiHCl3 at 100 Pa for 10 s, then H2 at 100 Pa for 10 s, each followed by 5 s in vacuum.", "method": {"slab": "The slab was cut from the crystal at rev-vdW-DF2's lattice (a = 4.891 Å), and is 6.7 Å thick, with its lowest 44% of atoms held and Si outermost. In rev-vdW-DF2 it had the lowest surface energy of 15 endings of 5 low-index faces that aren't polar, each in its smallest cell, at chemical potentials midway between those of the film's equilibria with its two neighbouring solids.", "dft": "Plane-wave PAW DFT in our DFT code. Each adsorbed fragment and each step was calculated alone on a slab about 11 to 14 Å wide. Learned potentials proposed poses and paths, and rev-vdW-DF2 gave the structures and the adsorbates' harmonic vibrations. r²SCAN+rVV10, optB88-vdW and RPBE are single points on those. optB88-vdW is close kin to rev-vdW-DF2, so their agreement shows little. RPBE has no dispersion, and can leave a molecule unbound on those structures, which acts as a false barrier to its landing, so its kinetics means little for bulky precursors.", "network": "The steps were listed by rule: the loss of each ligand, the scissions of small fragments, chosen transfers of H and of ligands, and the ways to volatile products. A step outside that list may be faster. A metal complex or silane that any of our cycles doses is taken only in the pose in which it lands, even where a step makes it on the face. Some have a form that is lower by 0.2 to about 2 eV, so such a step can be far too slow.", "rates": "Harmonic transition-state theory, on the adsorbates' own modes less a saddle's lowest, with those under 50 cm⁻¹ raised to that, and ideal gases with their full entropy. There's no tunnelling, and equivalent paths count once. Diffusion and a molecule's landing in its adsorbed state are assumed to have no barrier. An atom joins or leaves a solid, with no barrier, as a bare adatom. On a flat face a lone one usually lies well above the solid, so the last ligand may leave more easily at a real step or island. A metal atom can also do so with one of the face's O, as at a kink, and in a further run with one halogen. Either can give etching, which may or may not be real. Where DFT's layers of a compound film's own elements, or of Al or Zn, gather into islands, atoms also pass straight between those and the solids, which can speed etching as well as growth, though a step's values are a lone adatom's. Other atoms first have to leave theirs.", "simulation": "Our own mean-field rate equations, with 15 sites a nm² and nothing fitted to measurements, ran from the clean face for up to 100 cycles. Residues can go on building up for thousands, so even a growth that isn't marked as still changing may later fall, or stop. By-products never return, one with a metal, Si or B but no C or H leaves no faster than its vapour pressure in that functional allows (where it isn't also a reactant, and the calculated solids and 100 Pa of O2 can make it up; RPBE's is often many powers of ten above the others', and can give false etching), and the face keeps its structure. In a cycle, residues stay on top and block the face, and a solid that their chemical potentials favour is only noted. The precursor was also run by itself, on the steps that all its cycles on this face share, and once more with its metal's carbides, nitrides, oxides and phosphides free to grow and one atomic layer of the film within reach. Any carbon of its own can also become graphite, with no barrier, in a third such run, and in no other. In those three its own O, and its N except on a nitride, are crowded as its other fragments are. No other solid has a surface of its own, so the model can miss the growth of an oxide that ends a real window. The cycles ended sooner only where they repeated exactly, or were very slow to integrate. Any others are marked as still changing if their deposit varied by over 5% plus 0.005 atoms a nm² in the last 30, unless they swing. A swing's mean can depend on the time steps. The metal and each calculated compound of the film's two elements can grow, with no barrier to nucleation or to mixing, though a bare metal atom reaches a compound only through its pure solid, and one atomic layer of the earlier film can react in each cycle, or in the whole of a reactant's run by itself. Many windows rest on that depth. Si or B that nothing takes up stays adsorbed, so its dose limits itself by assumption. Bare foreign adatoms that are under 1e-20 a site name no solid, unless the face also holds islands of them, or bare carbon chains.", "crowding": "A fragment's binding weakens as in DFT's layers of it, or of one with the same two or more atoms other than H, and steeply beyond the densest, which a small cell can make too sharp for a large ligand. Any other, and NH3, is raised by the layer's spreading pressure times its van der Waals footprint, and if it's volatile by at most its binding. Any attraction in DFT's layers is left out, unless single atoms gather into islands. A gas with a calculated vapour pressure counts as volatile above 1e-4 Pa, a sharp switch that can itself start or stop the growth. Only this cycle's own layers lend their curves, so another cycle on this face may crowd the same fragment differently. A molecule that may lie on top of the layer takes almost no room, so one that evaporates slowly can pile up past a layer. A metal complex's saddle is raised as its reactants are, and any other by the mean of its two sides. There are no hydrogen bonds between unlike species, so NH3 and H2O are hindered too much. In 5678 of our rev-vdW-DF2 calculations of a fragment or a saddle in a layer of another, made after this rule was chosen, the mean rise was 0.52 eV, and 0.80 eV by this rule, whose mean error was 0.50 eV (77% of the rises' mean size). 40% of those layers were of O, CO, Cl or F, and 75% on pure metals. A full layer can jam, since a step's products need their whole size in it, which can give a false lack of growth. Growth can be very sensitive to those sizes: making one residue 7% smaller cut one cycle's a hundredfold, and giving fragments that differ only in H their own sizes, in place of one, moved some onsets by over 200 K, in several functionals alike. The model also assumes that H crowds only H, that bare metal atoms crowd only each other, that a co-reactant's own O, N, halogen, Si, B, Al or Zn species crowd only each other (but for O beside a halide or oxide precursor), and that all the rest crowd each other. In DFT's layers those groups do crowd each other. The assumption stands in for a real layer's defects and for reactions on top of it, so the groups' amounts can add up to more than a real face holds. One further run has a single group."}, "checks_against_measurements": ["This model missed our pass mark against published processes (70% of each outcome right, and temperatures within 50 K, better than guessing their median and 75% in order). So did an earlier version, whose cases guided its changes. It ran at its own doses, on flat faces, and is fitted to no case, but wasn't built blind to any. Growth counted, self-limited or not, at any temperature that the paper tried, unless one foreign solid stayed favoured. The figures are rev-vdW-DF2's. Its new cases are too few for a pass. Of 6 processes that grew the metal, it grew it in 3, but all of those are just old cases with one more dose. In 6 that grew an oxide or a nitride, it grew no metal, but nothing else either. For 7 precursors, its temperatures of decomposition were a mean 219 K from the published ones (42% of the absolute temperature; +162 K with its sign), or 120 K (23%; +40 K) if their carbon can become graphite, against 85 K for guessing their median. Many of the published ones are only upper bounds, and one is disputed. On the old cases, which are no test of the changes, it grew the metal in 19 of the 24 that did (RPBE in 4, and rev-vdW-DF2 in 2 if every adsorbate crowds every other), and wrongly in 3 of the 11 that didn't. It was off by 78 K (16%; +58 K) in 18 lowest reported temperatures of growth, against 47 K for guessing, and by 267 K (50%; +255 K) in 8 of decomposition, or 126 K (24%; +37 K) with graphite, against 86 K. Temperatures outside 50 to 650 °C count as those ends, and without graphite 9 of the 15 precursors didn't decompose below 650 °C. Most of the processes that grew the metal burn the ligands of Ru, Rh or Ir, and none confirms the model's growth from a chloride, or of a silicide or an aluminide.", "Against the tabulated enthalpies of 26 whole reactions of 12 precursors (halides, carbonyls and RuO₄), for each molecule of precursor, the mean absolute error was 1.57 eV (47% of the mean size) in rev-vdW-DF2, 1.59 (47%) in r²SCAN+rVV10, 1.94 (57%) in optB88-vdW and 1.76 (52%) in RPBE. Every one was too far uphill in every method, so the methods' spread doesn't show this error. VASP repeated three of them in all but RPBE, and was a further 0.05 to 0.36 eV uphill (2% to 13% of the error). In rev-vdW-DF2, 93 differences between them of over 0.3 eV (5.1 on average) were 15% off, and 95% had the right sign. So rev-vdW-DF2 missed our pass mark (0.5 eV and 15%). For 3 that burn two precursors' ligands, the mean absolute error was 5.53 eV (8.9% of the mean size) in rev-vdW-DF2, 4.46 (7.1%) in r²SCAN+rVV10, 5.67 (9.1%) in optB88-vdW and 4.88 (7.8%) in RPBE. So rev-vdW-DF2 missed our pass mark (the same).", "Against 15 barriers of small molecules on Ru, Rh, Ir and NiAl, derived from measurements (three are those of functionals that match molecular beams, one of them RPBE), the mean absolute error was 0.41 eV (46% of the mean size) in rev-vdW-DF2, 0.50 (55%) in r²SCAN+rVV10, 0.35 (39%) in optB88-vdW and 0.16 (18%) in RPBE. On average rev-vdW-DF2 put the 7 from the gas 0.56 eV (77%) too low, the 5 splittings on the surface 0.29 eV (31%) too low and the 3 recombinations 0.28 eV (22%) too high. In rev-vdW-DF2, 29 differences between them of over 0.2 eV (0.87 on average) were 58% off, and 86% had the right sign. So rev-vdW-DF2 missed our pass mark (0.2 eV and 25%, with differences under 50% off and 85% right in sign). RPBE met it. Trends between faces are barely tested. No measured case had a halogen, a precursor or a large ligand, or was on Mo or a silicide.", "Against 9 binding energies of H, O and small molecules on Ru, Rh and Ir, derived from measurements, the mean absolute error was 0.33 eV (29% of the mean size) in rev-vdW-DF2, 0.49 (43%) in r²SCAN+rVV10, 0.33 (29%) in optB88-vdW and 0.29 (25%) in RPBE. In rev-vdW-DF2, all of them were too strong. RPBE's error is mostly that of NH₃ and two alkanes, which it binds too weakly or not at all. In rev-vdW-DF2, 7 differences between them of over 0.2 eV (0.61 on average) were 25% off, and 100% had the right sign. So rev-vdW-DF2 missed our pass mark (0.2 eV and 25%, with differences under 50% off and 85% right in sign). Trends between faces are barely tested. No measured case had a halogen, a precursor or a large ligand, or was on Mo or a compound."], "this_network": {"fragments": 48, "steps": {"with a saddle": 57, "with no saddle on their lowest proposed path": 3, "with an estimated top": 7, "dropped, since a fragment of theirs falls apart by itself": 2}, "layers": 8}, "how_steps_are_given": "Each functional's list is the reaction energy and the barrier (electronic, in eV), and log10 of the rate constant per second at 200, 300 and 400 °C. All are for the bare face, and count from reactants that lie apart, so crowding changes them. A rate is the constant times each reactant's coverage, and a landing's is for one site at its dose's pressure. The bonds and the prefactor are rev-vdW-DF2's, and the prefactor goes with the electronic barrier at 300 °C. The lists of fastest steps rank only scissions, chosen transfers and desorption, and not additions or most other reverse steps, which may be faster.", "cycle": {"simulation": "rev-vdW-DF2's at 125 °C", "outcome": "self-limited growth", "its last cycle's balance for each Mo atom, to two figures, without traces but with side reactions, which an endless supply of gas can make huge": "MoI4(g) + 2.9 SiHCl3(g) → 0.079 Mo5Si3(s) + 0.2 Mo3Si(s) + 0.5 SiCl4(g) + 1.9 SiCl2I2(g) + 2.8 HCl(g)", "route": "One closed route along that cycle's net flows, for one unit of Mo3Si. Others run beside it, so its net reaction needn't be the balance.", "net": {"reaction": "3 MoI4(g) + 7 SiHCl3(g) + H2(g) → Mo3Si(s) + 6 SiCl2I2(g) + 9 HCl(g)", "electronic energy, and free energy at 200, 300 and 400 °C with each gas at 1 bar, in eV": {"rev-vdW-DF2": [1.12, -1.17, -1.63, -2.07], "r²SCAN+rVV10": [2.35, 0.06, -0.4, -0.85], "optB88-vdW": [2.39, 0.09, -0.36, -0.81], "RPBE": [2.16, -0.14, -0.59, -1.04]}, "agreement": "The functionals agree on the sign at 300 °C, where they differ by up to 1.27 eV, or 170% of its mean size.", "by_other_methods": {"about": "Enthalpy at 298 K, partly from measurement. The gases and the solid's free atoms are in each method, in Gaussians, with rev-vdW-DF2's vibrations. The atoms condense by their elements' measured enthalpies of sublimation (CRC Handbook, 2000), and a compound forms from its elements in rev-vdW-DF2. It has no spin–orbit coupling, whose lowering of a heavy atom would put deposition further downhill. No rate or simulation uses it. Against the tabulated enthalpies of 12 reductions of gaseous halides and oxides by H₂, the mean absolute error was 0.46 eV (20% of the mean size) in ωB97M-V, 0.55 (23%) in ωB97M(2) and 0.35 (15%) in CCSD(T). So ωB97M-V missed our pass mark (0.5 eV and 15%). On the 26 reactions by which the slabs' methods were checked, the mean absolute error was 0.72 eV (21% of the mean size) in ωB97M-V, 0.85 (25%) in ωB97M(2) and 0.32 (9.4%) in CCSD(T). On the 3 that burn ligands, the mean absolute error was 1.68 eV (2.7% of the mean size) in ωB97M-V, 1.68 (2.7%) in ωB97M(2) and 0.32 (2.1%) in CCSD(T) (on the 1 that gave a value). No scored case had Rh or Ir.", "enthalpy_at_25_°C_eV": {"CCSD(T)": -1.31, "ωB97M-V": -2.21, "ωB97M(2)": -0.48}}}, "doses": [{"dose": "MoI4", "sum": "33/8 Mo5Si3(s) + 3 MoI4(g) + 3 MoI2* + 9/2 Cl* → 63/8 Mo3Si(s) + 3 MoI3* + 9/2 SiClI2*", "steps": [{"step": "MoI4(g) → MoI4*", "times": "3", "rev-vdW-DF2": [-4.06, 0.0, 3.5, 3.5, 3.4], "r²SCAN+rVV10": [-3.8, 0.0, 3.5, 3.5, 3.4], "optB88-vdW": [-3.94, 0.0, 3.5, 3.5, 3.4], "RPBE": [-2.04, 0.0, 3.5, 3.5, 3.4]}, {"step": "MoI4* → MoI3* + I*, with no saddle by assumption", "times": "3", "note": "Many starts of MoI4* fell apart as they relaxed on the learned potential PET-MAD, so the simulation lets it split and rejoin with no saddle, beside any path that has one. DFT didn't test that.", "reaction_energy_eV": {"rev-vdW-DF2": -0.88, "r²SCAN+rVV10": -0.88, "optB88-vdW": -0.81, "RPBE": -0.79}}, {"step": "MoI2* → MoI* + I*", "times": "3", "rev-vdW-DF2": [0.47, 0.5, 7.4, 8.3, 9.0], "r²SCAN+rVV10": [0.5, 0.54, 6.9, 7.9, 8.6], "optB88-vdW": [0.45, 0.47, 7.7, 8.6, 9.2], "RPBE": [0.22, 0.33, 9.2, 9.8, 10.2], "bonds_at_the_saddle": "Mo–I 3.88 Å", "log10_prefactor": 12.7}, {"step": "3/4 Mo5Si3(s) → 5/4 Mo3Si(s) + Si*", "times": "11/2", "reaction_energy_eV": {"rev-vdW-DF2": 0.36, "r²SCAN+rVV10": 0.43, "optB88-vdW": 0.37, "RPBE": 0.46}}, {"step": "MoI* → Mo* + I*", "times": "3", "rev-vdW-DF2": [0.73, 0.9, 2.8, 4.5, 5.7], "r²SCAN+rVV10": [0.82, 0.95, 2.3, 4.0, 5.3], "optB88-vdW": [0.76, 0.91, 2.7, 4.4, 5.6], "RPBE": [0.89, 0.99, 1.9, 3.7, 5.0], "bonds_at_the_saddle": "Mo–I 3.90 Å", "log10_prefactor": 12.4}, {"step": "Mo* → Mo(s)", "times": "3", "reaction_energy_eV": {"rev-vdW-DF2": -1.19, "r²SCAN+rVV10": -1.27, "optB88-vdW": -1.19, "RPBE": -1.09}}, {"step": "1/2 Mo(s) + Si* → 1/2 MoSi2(s)", "times": "6", "reaction_energy_eV": {"rev-vdW-DF2": -0.33, "r²SCAN+rVV10": -0.4, "optB88-vdW": -0.3, "RPBE": -0.4}}, {"step": "3/5 MoSi2(s) → 1/5 Mo3Si(s) + Si*", "times": "5", "reaction_energy_eV": {"rev-vdW-DF2": 0.23, "r²SCAN+rVV10": 0.28, "optB88-vdW": 0.2, "RPBE": 0.29}}, {"step": "Si* + I* → SiI*", "times": "9/2", "rev-vdW-DF2": [0.41, 0.57, 6.0, 7.1, 7.8], "r²SCAN+rVV10": [0.35, 0.51, 6.6, 7.6, 8.2], "optB88-vdW": [0.34, 0.57, 5.9, 7.0, 7.8], "RPBE": [0.11, 0.4, 7.8, 8.6, 9.1], "bonds_at_the_saddle": "Si–I 2.52 Å", "log10_prefactor": 12.1}, {"step": "SiI* + Cl* → SiClI*", "times": "9/2", "rev-vdW-DF2": [-0.14, 0.39, 8.6, 9.4, 9.9], "r²SCAN+rVV10": [-0.09, 0.51, 7.3, 8.2, 8.9], "optB88-vdW": [-0.17, 0.34, 9.1, 9.8, 10.2], "RPBE": [-0.06, 0.48, 7.7, 8.6, 9.2], "bonds_at_the_saddle": "Cl–Si 2.92 Å", "log10_prefactor": 12.8}, {"step": "SiClI* + I* → SiClI2*", "times": "9/2", "rev-vdW-DF2": [-0.08, 0.11, 11.3, 11.5, 11.6], "r²SCAN+rVV10": [-0.04, 0.16, 10.7, 11.0, 11.3], "optB88-vdW": [-0.1, 0.1, 11.4, 11.6, 11.7], "RPBE": [-0.02, 0.19, 10.4, 10.8, 11.0], "bonds_at_the_saddle": "Si–I 3.36 Å", "log10_prefactor": 12.5}]}, {"dose": "SiHCl3", "sum": "55/8 Mo3Si(s) + 3 MoI3* + 7 SiHCl3(g) + 9/2 SiClI2* → 33/8 Mo5Si3(s) + 3 MoI2* + 6 SiCl2I2(g) + 7/2 H2(g) + 27/2 Cl*", "steps": [{"step": "SiHCl3(g) → SiHCl3*", "times": "7", "rev-vdW-DF2": [-0.49, 0.0, 4.8, 4.8, 4.8], "r²SCAN+rVV10": [-0.52, 0.0, 4.8, 4.8, 4.8], "optB88-vdW": [-0.56, 0.0, 4.8, 4.8, 4.8], "RPBE": [0.21, 0.21, -0.8, -0.2, 0.3]}, {"step": "SiHCl3* → SiCl3* + H*", "times": "7", "rev-vdW-DF2": [-0.91, 0.0, 12.1, 12.1, 12.1], "r²SCAN+rVV10": [-0.84, 0.0, 12.2, 12.2, 12.2], "optB88-vdW": [-0.79, 0.02, 11.9, 11.9, 11.9], "RPBE": [-0.56, 0.09, 11.1, 11.3, 11.4], "bonds_at_the_saddle": "Si–H 1.53 Å", "log10_prefactor": 12.1}, {"step": "SiCl3* → SiCl2* + Cl*", "times": "7", "rev-vdW-DF2": [0.09, 0.33, 9.5, 10.1, 10.6], "r²SCAN+rVV10": [0.09, 0.42, 8.7, 9.4, 10.0], "optB88-vdW": [0.14, 0.35, 9.3, 10.0, 10.4], "RPBE": [0.15, 0.45, 8.3, 9.2, 9.7], "bonds_at_the_saddle": "Si–Cl 3.01 Å", "log10_prefactor": 13.1}, {"step": "MoI3* → MoI2* + I*", "times": "3", "rev-vdW-DF2": [0.12, 0.26, 9.5, 9.9, 10.3], "r²SCAN+rVV10": [0.13, 0.29, 9.2, 9.7, 10.1], "optB88-vdW": [0.12, 0.23, 9.8, 10.2, 10.5], "RPBE": [-0.01, 0.2, 10.1, 10.4, 10.7], "bonds_at_the_saddle": "Mo–I 4.18 Å", "log10_prefactor": 12.2}, {"step": "SiCl2* + I* → SiCl2I*", "times": "3/2", "rev-vdW-DF2": [0.0, 0.09, 11.6, 11.8, 11.9], "r²SCAN+rVV10": [0.05, 0.13, 11.2, 11.4, 11.6], "optB88-vdW": [-0.01, 0.09, 11.6, 11.8, 11.9], "RPBE": [0.05, 0.16, 10.8, 11.1, 11.3], "bonds_at_the_saddle": "Si–I 3.21 Å", "log10_prefactor": 12.5}, {"step": "SiCl2I* → SiClI* + Cl*", "times": "3/2", "rev-vdW-DF2": [0.13, 0.35, 9.2, 9.9, 10.3], "r²SCAN+rVV10": [0.12, 0.42, 8.5, 9.3, 9.8], "optB88-vdW": [0.16, 0.34, 9.3, 10.0, 10.4], "RPBE": [0.1, 0.37, 9.0, 9.7, 10.2], "bonds_at_the_saddle": "Cl–Si 3.16 Å", "log10_prefactor": 13.0}, {"step": "SiCl2* → SiCl* + Cl*", "times": "11/2", "rev-vdW-DF2": [0.01, 0.42, 8.3, 9.1, 9.6], "r²SCAN+rVV10": [-0.02, 0.46, 7.8, 8.7, 9.3], "optB88-vdW": [0.05, 0.44, 8.1, 8.9, 9.5], "RPBE": [-0.03, 0.31, 9.5, 10.0, 10.4], "bonds_at_the_saddle": "Cl–Si 2.25 Å", "log10_prefactor": 12.7}, {"step": "SiClI* + I* → SiClI2*", "times": "3/2", "values": "as above"}, {"step": "SiCl* → Cl* + Si*", "times": "11/2", "rev-vdW-DF2": [-0.14, 0.24, 10.0, 10.4, 10.7], "r²SCAN+rVV10": [-0.07, 0.36, 8.7, 9.3, 9.8], "optB88-vdW": [-0.07, 0.27, 9.6, 10.1, 10.5], "RPBE": [0.12, 0.39, 8.4, 9.1, 9.6], "bonds_at_the_saddle": "Si–Cl 2.30 Å", "log10_prefactor": 12.5}, {"step": "SiClI2* + Cl* → SiCl2I2*", "times": "6", "rev-vdW-DF2": [0.37, 0.75, 3.9, 5.3, 6.3], "r²SCAN+rVV10": [0.34, 0.81, 3.3, 4.8, 5.8], "optB88-vdW": [0.36, 0.72, 4.2, 5.6, 6.5], "RPBE": [0.47, 0.9, 2.3, 4.0, 5.2], "bonds_at_the_saddle": "Si–Cl 2.56 Å", "log10_prefactor": 11.9}, {"step": "SiCl2I2* → SiCl2I2(g)", "times": "6", "rev-vdW-DF2": [2.15, 2.15, -4.7, -0.9, 1.7], "r²SCAN+rVV10": [2.05, 2.05, -3.7, -0.1, 2.5], "optB88-vdW": [2.16, 2.16, -4.9, -1.0, 1.6], "RPBE": [0.61, 0.61, 11.7, 12.6, 13.1], "log10_prefactor": 18.0}, {"step": "2 H* → H2*", "times": "7/2", "rev-vdW-DF2": [-0.2, 0.04, 13.0, 13.1, 13.1], "r²SCAN+rVV10": [-0.16, 0.1, 13.0, 13.1, 13.1], "optB88-vdW": [-0.27, 0.0, 13.0, 13.1, 13.1], "RPBE": [-0.3, 0.0, 13.0, 13.1, 13.1], "bonds_at_the_saddle": "H–H 1.39 Å", "log10_prefactor": 13.4}, {"step": "H2* → H2(g)", "times": "7/2", "rev-vdW-DF2": [0.38, 0.38, 11.6, 12.2, 12.5], "r²SCAN+rVV10": [0.45, 0.45, 10.9, 11.5, 12.0], "optB88-vdW": [0.32, 0.32, 12.2, 12.6, 12.9], "RPBE": [0.16, 0.16, 13.0, 13.1, 13.1], "log10_prefactor": 15.5}, {"step": "5/4 Mo3Si(s) + Si* → 3/4 Mo5Si3(s)", "times": "11/2", "reaction_energy_eV": {"rev-vdW-DF2": -0.36, "r²SCAN+rVV10": -0.43, "optB88-vdW": -0.37, "RPBE": -0.46}}]}, {"dose": "H2", "sum": "9/2 H2(g) + 9 Cl* → 9 HCl(g)", "steps": [{"step": "H2(g) → H2*", "times": "9/2", "rev-vdW-DF2": [-0.38, 0.0, 5.8, 5.7, 5.7], "r²SCAN+rVV10": [-0.45, 0.0, 5.8, 5.7, 5.7], "optB88-vdW": [-0.32, 0.0, 5.8, 5.7, 5.7], "RPBE": [-0.16, 0.0, 4.8, 4.7, 4.7]}, {"step": "H2* → 2 H*", "times": "9/2", "rev-vdW-DF2": [0.2, 0.24, 10.7, 11.1, 11.3], "r²SCAN+rVV10": [0.16, 0.26, 11.1, 11.4, 11.6], "optB88-vdW": [0.27, 0.27, 9.9, 10.4, 10.7], "RPBE": [0.3, 0.3, 9.7, 10.2, 10.6], "bonds_at_the_saddle": "H–H 1.39 Å", "log10_prefactor": 13.2}, {"step": "Cl* + H* → HCl*", "times": "9", "rev-vdW-DF2": [0.87, 0.92, 4.7, 6.5, 7.7], "r²SCAN+rVV10": [0.9, 0.96, 4.3, 6.1, 7.4], "optB88-vdW": [0.83, 0.88, 5.1, 6.8, 8.0], "RPBE": [0.72, 0.74, 6.5, 8.0, 9.1], "bonds_at_the_saddle": "Cl–H 1.33 Å", "log10_prefactor": 14.6}, {"step": "HCl* → HCl(g)", "times": "9", "rev-vdW-DF2": [0.29, 0.29, 11.6, 12.0, 12.2], "r²SCAN+rVV10": [0.32, 0.32, 11.2, 11.7, 12.0], "optB88-vdW": [0.3, 0.3, 11.5, 11.9, 12.2], "RPBE": [-0.12, 0.0, 13.0, 13.1, 13.1], "log10_prefactor": 14.5}]}]}, "competing_reactions": {"fastest_steps_of_each_reactant_and_ligand": {"MoI4*": [{"step": "MoI4* → MoI3* + I*, with no saddle by assumption", "values": "as above"}, {"step": "MoI4* → MoI3* + I*", "rev-vdW-DF2": [-0.88, 0.27, 9.9, 10.4, 10.8], "r²SCAN+rVV10": [-0.88, 0.3, 9.7, 10.2, 10.6], "optB88-vdW": [-0.81, 0.27, 10.0, 10.5, 10.9], "RPBE": [-0.79, 0.33, 9.3, 9.9, 10.3], "bonds_at_the_saddle": "Mo–I 3.29 Å", "log10_prefactor": 12.9}, {"step": "MoI4* + Si* → MoI3* + SiI*", "note": "Its top isn't a converged saddle, but is held where a learned potential's was.", "rev-vdW-DF2": [-0.47, 0.46, 7.8, 8.7, 9.3], "r²SCAN+rVV10": [-0.52, 0.5, 7.4, 8.3, 9.0], "optB88-vdW": [-0.47, 0.44, 8.1, 8.9, 9.5], "RPBE": [-0.67, 0.46, 7.9, 8.7, 9.3], "log10_prefactor": 12.8}, {"step": "MoI4* → MoI4(g)", "rev-vdW-DF2": [4.06, 4.06, -23.5, -16.2, -11.1], "r²SCAN+rVV10": [3.8, 3.8, -20.8, -14.0, -9.2], "optB88-vdW": [3.94, 3.94, -22.3, -15.2, -10.2], "RPBE": [2.04, 2.04, -2.1, 1.5, 4.0], "log10_prefactor": 19.5}], "SiHCl3*": [{"step": "SiHCl3* → SiCl3* + H*", "values": "as above"}, {"step": "SiHCl3* → SiHCl2* + Cl*", "note": "Its top is the highest of several saddles.", "rev-vdW-DF2": [-1.01, 0.01, 12.0, 12.0, 12.0], "r²SCAN+rVV10": [-0.93, 0.0, 12.0, 12.0, 12.0], "optB88-vdW": [-0.89, 0.02, 11.8, 11.8, 11.9], "RPBE": [-0.76, 0.08, 11.1, 11.3, 11.4], "bonds_at_the_saddle": "Si–Cl 2.04 Å", "log10_prefactor": 12.0}, {"step": "SiHCl3* → SiHCl3(g)", "rev-vdW-DF2": [0.49, 0.49, 11.2, 12.0, 12.5], "r²SCAN+rVV10": [0.52, 0.52, 10.9, 11.7, 12.2], "optB88-vdW": [0.56, 0.56, 10.5, 11.3, 11.9], "RPBE": [-0.21, 0.0, 13.0, 13.1, 13.1], "log10_prefactor": 16.2}], "H2*": [{"step": "H2* → H2(g)", "values": "as above"}, {"step": "H2* → 2 H*", "values": "as above"}, {"step": "H2* + I* → HI* + H*", "rev-vdW-DF2": [1.18, 1.18, 1.1, 3.3, 4.8], "r²SCAN+rVV10": [1.2, 1.2, 0.5, 2.6, 4.1], "optB88-vdW": [1.22, 1.22, 0.6, 2.9, 4.5], "RPBE": [1.19, 1.19, 0.9, 3.2, 4.7], "bonds_at_the_saddle": "H–H 2.08 Å, H–I 1.66 Å", "log10_prefactor": 13.6}]}, "the_precursor_alone": {"about": "One dose and purge of the precursor on the clean face at 400 °C, in rev-vdW-DF2's simulation.", "gases_given_off_less_taken_up_per_nm2": {"I2(g)": 13000, "MoI4(g)": -6600, "I(g)": 5.2, "SiI4(g)": 2.6, "MoI3(g)": 0.012}, "left_on_each_nm2": {"I*": 5.8}, "one_of_its_routes": "MoI4(g) → Mo(s) + 2 I2(g)", "steps": [{"step": "MoI4(g) → MoI4*", "values": "as above"}, {"step": "MoI4* → MoI3* + I*, with no saddle by assumption", "values": "as above"}, {"step": "MoI3* → MoI2* + I*", "values": "as above"}, {"step": "MoI2* → MoI* + I*", "values": "as above"}, {"step": "MoI* → Mo* + I*", "values": "as above"}, {"step": "2 I* → I2(g)", "times": "2", "note": "No minimum was found for I2*, whose pieces stand for it.", "rev-vdW-DF2": [2.89, 2.89, -14.8, -9.5, -5.9], "r²SCAN+rVV10": [3.02, 3.02, -16.2, -10.7, -6.9], "optB88-vdW": [2.9, 2.9, -14.9, -9.6, -6.0], "RPBE": [2.05, 2.05, -5.8, -2.2, 0.4], "log10_prefactor": 15.8}, {"step": "Mo* → Mo(s)", "values": "as above"}]}, "by_thermodynamics": {"about": "Each reactant's most favourable overall reaction by itself or with the film, whatever its rate, among the calculated solids and this network's gases, by rev-vdW-DF2's free energy at 300 °C.", "MoI4": {"reaction": "3/4 Mo3Si(s) + MoI4(g) → 1/4 Mo5Si3(s) + 2 MoI2(s)", "electronic energy, and free energy at 200, 300 and 400 °C with each gas at 1 bar, in eV": {"rev-vdW-DF2": [-2.58, -1.39, -1.16, -0.93], "r²SCAN+rVV10": [-2.49, -1.3, -1.07, -0.84], "optB88-vdW": [-2.72, -1.53, -1.3, -1.07], "RPBE": [-0.89, 0.3, 0.53, 0.76]}, "agreement": "The functionals disagree on the sign at 300 °C, where they differ by up to 1.83 eV, or 180% of its mean size."}, "SiHCl3": {"reaction": "5/16 Mo3Si(s) + SiHCl3(g) → 3/16 Mo5Si3(s) + 3/4 SiCl4(g) + 1/2 H2(g)", "electronic energy, and free energy at 200, 300 and 400 °C with each gas at 1 bar, in eV": {"rev-vdW-DF2": [-0.18, -0.26, -0.27, -0.28], "r²SCAN+rVV10": [-0.19, -0.27, -0.28, -0.29], "optB88-vdW": [-0.14, -0.21, -0.22, -0.23], "RPBE": [-0.11, -0.18, -0.2, -0.21]}, "agreement": "The functionals agree on the sign at 300 °C, where they differ by up to 0.08 eV, or 33% of its mean size."}, "H2": "none"}, "decomposition_in_the_gas": {"method": "Single points in Gaussian bases in our DFT code, on PBE0-D3(BJ) structures, for the single steps that a search with the learned potential OrbMol-v2 found likeliest. Saddles have transition-state theory's rates, and bonds that break without one a ceiling, from rejoining at every collision. The rates are for 10 Pa of the vapour in 100 Pa of N2, and are forward ones alone, so less is lost where the products rejoin. Surfaces, chains and routes of several steps aren't counted, and can be far faster. Against 5 measured rates of silanes' and aluminium alkyls' eliminations at high pressure, the rates were off by a mean factor of 18.1 in ωB97M-V, 19.8 in PBE0-D3(BJ) and 86.0 in r²SCAN-D4. As free-energy barriers, in ωB97M-V, 8 differences between them of over 0.2 eV (0.68 on average) were 29% off, and 100% had the right sign. So ωB97M-V missed our pass mark (tenfold, with differences under 50% off and 85% right in sign). No transition metal's rate was checked, nor the slowing at low pressure. These rates aren't in the simulation.", "MoI4": {"fastest_at_400_°C": "MoI4 → MoI3 + I", "doubts": ["Some of these results are doubtful; see the notes after them."], "log10 of a ceiling on the calculated channels' forward rate per second at 200, 300 and 400 °C": {"ωB97M-V": [-5.8, -2.7, -0.6], "PBE0-D3(BJ)": [-8.7, -5.0, -2.5], "r²SCAN-D4": [-10.2, -6.2, -3.5], "ωB97M(2)": [-9.8, -5.8, -3.2], "CCSD(T)": [-8.4, -4.8, -2.3]}, "notes_on_the_results": {"doubts": ["ωB97M-V's energy of MoI4 → MoI3 + I is 27 kJ/mol below CCSD(T)'s 251 (both electronic), so the main value is unsure."]}}, "SiHCl3": {"fastest_at_400_°C": "SiHCl3 → SiCl2 + HCl", "log10 of the calculated channels' forward rate per second at 200, 300 and 400 °C": {"ωB97M-V": [-18.0, -12.5, -8.6], "PBE0-D3(BJ)": [-16.2, -11.0, -7.4], "r²SCAN-D4": [-15.6, -10.5, -7.0], "ωB97M(2)": [-18.8, -13.1, -9.2], "CCSD(T)": [-18.4, -12.8, -8.9]}}, "H2": {"fastest_at_400_°C": "H2 → 2 H", "log10 of a ceiling on the calculated channels' forward rate per second at 200, 300 and 400 °C": {"ωB97M-V": [-39.8, -31.6, -25.8], "PBE0-D3(BJ)": [-38.0, -30.1, -24.5], "r²SCAN-D4": [-39.4, -31.3, -25.6], "ωB97M(2)": [-39.8, -31.6, -25.8], "CCSD(T)": [-40.2, -31.9, -26.1]}}}}, "simulated_growth": {"about": "Simulated every 25 °C. Growth is the metal's atoms a nm² in the last cycle, and counts from 0.15. It's unlimited, as in chemical vapour deposition, if it's over 30 or if a dose of the precursor by itself still deposits over a quarter as much after 200 to 1,900 s of it, on the shared steps, which lack any traps or routes that this cycle's add. That deposit may then still be changing, by tenfold or more. What one reactant deposits otherwise is named at about that share, and etching is a net loss of the metal. Such rates assume an endless supply of gas. Self-limited growth needn't be saturated, since the cycle may clear the residues that stop a reactant by itself. A window is where growth is self-limited, the metal's share of the deposit is within 9 at.% of the film's, the precursor doesn't go on depositing with its residues, and no foreign solid is named. One is named only if it's favoured at the end of every dose (in unlimited growth, of the precursor's), among the elements and the incomplete set of compounds, nearly all binary, that were calculated. The face also has to hold over one atom a nm² of each of its foreign elements, even if only in whole ligands, so a solid may be favoured within a window too. Of several, the one that gains most for each of its atoms is named, though another may be more stable. All four functionals put every checked deposition from a halide, a carbonyl or RuO4 too far uphill, by about half of its enthalpy's mean size, so a lack of growth, or etching, may be false even where they agree.", "doubt": "Any metal from the precursor by itself grows at this compound face's rates, though it would soon cover the face, so such growth may be false. MoI3 leaves as fast as its vapour pressure in the model allows at 425 to 450 °C in r²SCAN+rVV10. That rate is an upper bound, and the pressure can be several powers of ten off, so any etching, onset or end of growth there is unsure. In rev-vdW-DF2 MoI4's dose is over 10,000 times its vapour pressure at 50 to 75 °C, so it would probably just condense there. The model doesn't let it, so any growth there may be false. Whether the film grows up to 400 °C in rev-vdW-DF2 is reversed if a metal atom can join or leave the film with one halogen, as at a kink. In rev-vdW-DF2 at 150 to 200 °C a dose converts or removes nearly all of the main solid in the one layer within reach, so with a deeper reach it might go on. Whether rev-vdW-DF2 has a window rests on which adsorbates are assumed to crowd each other.", "rev-vdW-DF2": {"outcomes": {"50 to 75 °C": "no growth of Mo3Si", "100 to 125 °C": "self-limited growth", "175 °C": "unlimited growth, off the film's composition, with solid MoI2 favoured; a dose converts or removes nearly all of the main solid within reach, so the amounts may depend on that assumed depth", "200 °C": "unlimited growth, with solid MoI2 favoured; a dose converts or removes nearly all of the main solid within reach, so the amounts may depend on that assumed depth", "225 to 325 °C": "unlimited growth, off the film's composition, with solid MoI2 favoured", "350 to 650 °C": "unlimited growth, off the film's composition"}, "°C": [100, 150, 200, 250, 300, 350, 400], "Mo in a cycle": [0.41, 1.1, 5.2, 42, 300, 1600, 6500], "Si in a cycle": [0.2, 0.5, 2.6, 3.0, 6.4, 15, 38], "Mo from the precursor alone": [0, 0.18, 3.6, 41, 300, 1600, 6600], "at_75_°C_where_the_cycles_give_no_growth": {"left_on_each_nm2": {"Cl*": 7.1, "MoI3*": 1.6, "MoI2*": 1.0}, "most_limiting_step": "Cl* + H* → HCl*, in the dose and purge of H2. Its barrier on the bare face is 0.92 eV. Made ten times faster both ways, it raises the growth a few cycles later from 0.13 to 0.29, the most of 15 tried that pile up no residue. Over the last 20 of 200 more cycles the mean growth is 0.29 with that haste, and 0.13 without."}}, "r²SCAN+rVV10": {"outcomes": {"50 to 75 °C": "no growth of Mo3Si", "100 to 125 °C": "self-limited growth, off the film's composition", "150 to 250 °C": "self-limited growth, off the film's composition; a dose converts or removes nearly all of the main solid within reach, so the amounts may depend on that assumed depth", "275 to 325 °C": "unlimited growth, off the film's composition, with solid MoI2 favoured; a dose converts or removes nearly all of the main solid within reach, so the amounts may depend on that assumed depth", "350 to 400 °C": "unlimited growth, off the film's composition, with solid MoI2 favoured", "425 °C": "unlimited growth, with solid MoI2 favoured", "450 to 500 °C": "unlimited growth", "525 to 650 °C": "unlimited growth, off the film's composition"}, "°C": [100, 150, 200, 250, 300, 350, 400], "Mo in a cycle": [0.45, 1.0, 5.1, 10, 19, 64, 280], "Si in a cycle": [0.32, 0.57, 7.3, 21, 37, 130, 200], "Mo from the precursor alone": [0, 0.006, 0.054, 1.2, 10, 64, 330], "at_75_°C_where_the_cycles_give_no_growth": {"left_on_each_nm2": {"Cl*": 7.2, "MoI2*": 2.1, "MoI3*": 0.72}, "most_limiting_step": "SiHCl3* → SiCl3* + H*, in the dose and purge of SiHCl3. Its barrier on the bare face is 0.00 eV. Made ten times faster both ways, it raises the growth a few cycles later from 0.13 to 0.28, the most of 20 tried that pile up no residue. Over the last 20 of 200 more cycles the mean growth is 0.28 with that haste, and 0.13 without."}}, "optB88-vdW": {"outcomes": {"50 °C": "no growth of Mo3Si, with solid MoCl2 favoured", "75 °C": "no growth of Mo3Si", "150 °C": "self-limited growth; a dose converts or removes nearly all of the main solid within reach, so the amounts may depend on that assumed depth", "175 °C": "self-limited growth, off the film's composition; a dose converts or removes nearly all of the main solid within reach, so the amounts may depend on that assumed depth", "200 °C": "unlimited growth, off the film's composition, with solid MoI2 favoured; a dose converts or removes nearly all of the main solid within reach, so the amounts may depend on that assumed depth", "225 °C": "unlimited growth, with solid MoI2 favoured", "250 to 450 °C": "unlimited growth, off the film's composition, with solid MoI2 favoured", "475 to 650 °C": "unlimited growth, off the film's composition"}, "°C": [100, 150, 200, 250, 300, 350, 400], "Mo in a cycle": [0.24, 1.1, 4.3, 18, 130, 720, 3200], "Si in a cycle": [0.092, 0.52, 3.0, 3.3, 10, 29, 74], "Mo from the precursor alone": [0, 0.056, 1.3, 17, 130, 740, 3200], "at_75_°C_where_the_cycles_give_no_growth": {"left_on_each_nm2": {"Cl*": 7.3, "MoI3*": 1.7, "MoI2*": 0.79}, "most_limiting_step": "Cl* + H* → HCl*, in the dose and purge of H2. Its barrier on the bare face is 0.88 eV. Made ten times faster both ways, it raises the growth a few cycles later from 0.059 to 0.12, the most of 17 tried that pile up no residue. Over the last 20 of 200 more cycles the mean growth is 0.18 with that haste, and 0.059 without."}}, "RPBE": {"outcomes": {"50 to 100 °C": "no growth of Mo3Si", "125 to 650 °C": "unlimited growth, off the film's composition"}, "°C": [100, 150, 200, 250, 300, 350, 400], "Mo in a cycle": [0.13, 2.8, 27, 240, 1500, 6100, 18000], "Si in a cycle": [0.021, 0.094, 0.26, 0.67, 1.1, 1.9, 3.6], "Mo from the precursor alone": [0.064, 2.2, 27, 240, 1500, 6100, 18000], "at_100_°C_where_the_cycles_give_no_growth": {"left_on_each_nm2": {"MoI3*": 1.3, "MoI2*": 1.1, "MoCl*": 0.91, "Cl*": 0.64}, "most_limiting_step": "MoI* → Mo* + I*, in the dose and purge of SiHCl3. Its barrier on the bare face is 0.99 eV. Made ten times faster both ways, it raises the growth a few cycles later from 0.13 to 0.43, the most of 13 tried that pile up no residue. Over the last 20 of 200 more cycles the mean growth is 0.43 with that haste, and 0.13 without. It makes a bare adatom, which real growth may not need."}}, "rev-vdW-DF2, if every adsorbate crowds every other": {"50 to 75 °C": "no growth of Mo3Si, with solid MoI2 favoured", "100 to 125 °C": "no growth of Mo3Si", "150 to 325 °C": "unlimited growth, off the film's composition, with solid MoI2 favoured", "350 to 650 °C": "unlimited growth, off the film's composition"}, "rev-vdW-DF2, if a metal atom can join or leave the film with one halogen, as at a kink": {"50 to 425 °C": "unlimited growth, off the film's composition, with solid MoI2 favoured", "450 to 650 °C": "unlimited growth, off the film's composition"}}, "one_simulated_cycle": {"about": "Cycle 41 of rev-vdW-DF2's simulation at 125 °C, on each nm². Only the largest amounts are given.", "doses": [{"dose": "MoI4", "gases_given_off_less_taken_up": {"MoI4(g)": -0.63, "SiCl2I2(g)": 0.17, "SiClI3(g)": 0.018, "I2(g)": 0.0082}, "left_after_its_purge": {"Cl*": 5.1, "MoI3*": 2.3, "SiI3*": 0.43, "SiClI2*": 0.3, "MoI2*": 0.065}, "change_in_solids": {"Mo3Si(s)": 1.5, "Mo5Si3(s)": -0.82, "Mo(s)": 0.082}}, {"dose": "SiHCl3", "gases_given_off_less_taken_up": {"SiHCl3(g)": -1.8, "SiCl2I2(g)": 1.0, "H2(g)": 0.9, "SiCl4(g)": 0.31, "HCl(g)": 0.0083, "MoI4(g)": 0.0073}, "left_after_its_purge": {"Cl*": 7.4, "MoI3*": 2.1, "MoI2*": 0.22, "I*": 0.13}, "change_in_solids": {"Mo3Si(s)": -1.4, "Mo5Si3(s)": 0.87, "Mo(s)": -0.081}}, {"dose": "H2", "gases_given_off_less_taken_up": {"HCl(g)": 1.8, "H2(g)": -0.87}, "left_after_its_purge": {"Cl*": 5.7, "MoI3*": 2.0, "MoI2*": 0.33, "I*": 0.23}, "change_in_solids": {}}]}, "simulated_window_up_to_400_°C": {"rev-vdW-DF2": "100 to 150 °C", "r²SCAN+rVV10": "none", "optB88-vdW": "100 to 150 °C", "RPBE": "none", "agreement": "The functionals disagree on whether there is one.", "rev-vdW-DF2, if every adsorbate crowds every other": "none", "rev-vdW-DF2, if a metal atom can join or leave the film with one halogen, as at a kink": "none", "caveat": "Within rev-vdW-DF2's window, a long dose of the precursor by itself favours solid MoI2. It might go on decomposing on that solid, which the model can't show, so a real window may end far lower.", "solids_within_a_cycle": "At 125 °C rev-vdW-DF2 favours solid MoI2 after MoI4, by 0.08 eV an atom. The model keeps such atoms on top, for another dose to remove, so a real film may be less pure, or that solid.", "self-limited growth, without the window's other conditions": {"rev-vdW-DF2": "100 to 150 °C", "r²SCAN+rVV10": "100 to 250 °C", "optB88-vdW": "100 to 175 °C", "RPBE": "none"}}}